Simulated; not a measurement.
{"formula": "SrH4P2O6", "space_group": "P-1", "property": "quasiparticle band gap", "method": {"name": "G₀W₀ from r²SCAN, without phonons or spin–orbit coupling, but for the values that name the coupling", "program": "dft", "known_error": "In our tests on 11 crystals to which it gave over 7 eV, G₀W₀ from r²SCAN missed the measured band gap by 0.45 eV on average and by up to 0.9, and was too wide in all five oxides and too narrow in three of four fluorides."}, "notes": ["For the gap with spin–orbit coupling, each band edge is moved as the coupling moves it in r²SCAN.", "Excitons absorb light below this gap: by some tens of meV in a covalent semiconductor, by up to several tenths of an eV in an oxide, and by 1 to 4 eV where molecular ions or separate groups, such as NO₂⁻ or VO₄³⁻, hold them.", "The DFT code gives the quasiparticle levels, and our own scripts extrapolate them in plane waves and k-points and interpolate them onto a denser mesh of k-points.", "Coordinates of k are in the reciprocal axes of the conventional cell."], "values": {"band_gap_eV": 10.28, "gap_type": "indirect, but nearly direct", "valence_top_at": "zone-boundary point k = (0, 0, 0.5)", "conduction_bottom_at": "near k = (0.11, −0.19, 0.34)", "least_direct_gap_eV": 10.31, "least_direct_gap_at": "zone-boundary point k = (0, 0, 0.5)", "numerical_error_eV": 0.11, "quasiparticle_weight_at_valence_top": 0.81, "quasiparticle_weight_at_conduction_bottom": 0.87, "gap_between_the_same_states_in_r²SCAN_eV": 7.33, "gap_between_the_same_states_with_bare_exchange_eV": 17.0, "band_gap_with_spin_orbit_eV": 10.28, "least_direct_gap_with_spin_orbit_eV": 10.31}, "structure": {"cell": {"a": 5.801, "b": 7.171, "c": 7.777, "alpha": 96.42, "beta": 104.84, "gamma": 107.02}, "sites": [["Sr", "2i", 0.1649, 0.2872, 0.4588], ["H", "2i", 0.0895, 0.7305, 0.0809], ["H", "2i", 0.2668, 0.0328, 0.942], ["H", "2i", 0.3481, 0.6045, 0.9469], ["H", "2i", 0.4397, 0.0503, 0.7099], ["P", "2i", 0.1735, 0.7623, 0.2708], ["P", "2i", 0.4511, 0.7259, 0.8377], ["O", "2i", 0.0736, 0.5717, 0.3326], ["O", "2i", 0.0978, 0.928, 0.3506], ["O", "2i", 0.275, 0.1395, 0.0386], ["O", "2i", 0.2891, 0.8567, 0.7847], ["O", "2i", 0.4734, 0.82, 0.3193], ["O", "2i", 0.4862, 0.6018, 0.6842]], "relaxed_in": "r²SCAN+rVV10", "starting_structure": "a measured one from the Crystallography Open Database"}, "ground_state": {"method": "r²SCAN+rVV10", "program": "dft", "energy_above_hull_meV_per_atom": 5, "band_gap_eV": 7.21, "magnetic_order": "none"}, "notes_on_the_results": {"notes": ["G₀W₀ starts from r²SCAN without rVV10, whose gap on this structure is 7.30 eV.", "At their nearest, the two edges' k-points lie 0.23 Å⁻¹ apart.", "Other k-points, in another valley or along a flat band, lie so near an edge in energy that whether the gap is direct is too close to tell. Taken at face value, the valence band is about as high at a point near k = (0.05, 0.17, 0.22) as at the zone-boundary point k = (0, 0, 0.5), and the conduction band is 0.04 eV higher at the zone-boundary point k = (−0.5, 0.5, 0.5) than at a point near k = (0.11, −0.19, 0.34).", "In r²SCAN+rVV10 the conduction-band bottom is at the zone-boundary point k = (−0.5, 0.5, 0.5), where G₀W₀'s band is too near its own bottom to tell which is lower.", "On 18 k-points, with the screening and the empty bands cut off at 100 eV, G₀W₀'s gap is an unconverged 9.67 eV. Extrapolating the mesh, from 12 and 18 points, changes that by +0.01 eV. Extrapolating the basis, by runs with harder PAW files and cutoffs of up to 260 eV on a coarser mesh, and by a remainder that is fitted to higher cutoffs in small cells, changes it by +0.60 eV. An edge lies between the mesh's points, where the correction is interpolated. The numerical error is about ±0.11 eV, mostly from the basis.", "Leaving out phonons usually makes so wide a gap wider than the real one, but G₀W₀ itself can fall short here, and the two errors then partly cancel: against measured gaps with the phonons' narrowing removed, G₀W₀ from r²SCAN was 0.3 eV too narrow in MgO and 0.9 in LiF.", "Spin–orbit coupling changes r²SCAN's gap by under 0.02 eV."]}, "run_times": {"this_property": ["G₀W₀@r²SCAN quasiparticle energies with their ground state, 3 runs (26 atoms): from 25 s (12 k-points, 725 bands, 100 eV screening cutoff) to 74 s (2 k-points, 2,848 bands, 260 eV screening cutoff) on 16 vCPUs (Intel Xeon), summing to 2.2 min.", "G₀W₀@r²SCAN quasiparticle energies with their ground state, 3 runs (26 atoms, 2 k-points): from 20 s (725 bands, 100 eV screening cutoff) to 61 s (1,469 bands, 165 eV screening cutoff) on 4 vCPUs (Intel Xeon), summing to 1.9 min.", "r²SCAN+rVV10 single point with band energies, 2 runs (26 atoms, 36 k-points): 3 s (bands at 4 k-points) and 4 s (bands at 13 k-points) on 16 vCPUs (AMD EPYC).", "r²SCAN single point (26 atoms, 36 k-points): 18 s on 4 vCPUs (AMD EPYC).", "r²SCAN single point (26 atoms, 144 k-points): 14 s on 16 vCPUs (AMD EPYC).", "r²SCAN single point with band energies, 3 runs (26 atoms, 36 k-points): from 12 s (bands at 60 k-points) to 15 s (bands at 155 k-points) on 16 vCPUs (AMD EPYC), summing to 40 s.", "r²SCAN+SOC single point with band energies (26 atoms, 36 k-points, with a search for the band edges over many further k-points): 9 s on 16 vCPUs (AMD EPYC).", "r²SCAN single point with band energies (26 atoms, 36 k-points, bands at 3 k-points): 3 s on 16 vCPUs (AMD EPYC).", "Together these used 64 vCPU-minutes."]}}